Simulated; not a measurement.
{"fragment": "CoCp(CO)2", "formula": "CoC7H5O2", "covered_by": "N(CH3)2*, 4 in the cell, or 2.6 a nm²", "abbreviations": {"Cp": "cyclopentadienyl, C5H5"}, "face": "CoSi(100)", "about": "Part of a network of reactions for the thermal atomic layer deposition of CoSi on itself. The slab was cut from the crystal at rev-vdW-DF2's lattice (a = 4.419 Å), and is 7.5 Å thick, with its lowest 50% of atoms held and Co and Si outermost. In rev-vdW-DF2 it had the lowest surface energy, by only 1 to 3%, of 29 endings of 6 low-index faces that aren't polar, each in its smallest cell, at chemical potentials midway between those of the film's equilibria with its two neighbouring solids. In rev-vdW-DF2's tests of this slab with Cl, CO and an adatom, a finer k-mesh than the energies' moved an energy of adsorption by up to 0.008 eV (0.5%), a wider cell (where the site was the same) by 0.005 eV (0.3%), and more held layers by 0.01 eV (0.7%), where the percentages are of those energies' mean size. The clean slab has no moment in rev-vdW-DF2, but r²SCAN+rVV10 has a magnetic state that is 20 meV an atom lower, which isn't used.", "method": "Plane-wave PAW DFT in our DFT code. rev-vdW-DF2 made the structures and vibrations, from starts that learned potentials proposed, and r²SCAN+rVV10, optB88-vdW and RPBE are single points on those structures. optB88-vdW is close kin to rev-vdW-DF2, so their agreement shows little. RPBE has no dispersion, so it binds large fragments too weakly, to the slab and to each other. A star marks what is adsorbed. Energies are electronic, with no zero-point energy unless they say so. PET-MAD ran with D3 dispersion. The slab is Co64Si64, with its lowest 64 atoms held, in a cell of 1.56 nm² by 27.5 Å, with a dipole correction. Its k-mesh is 2×2 shifted for structures and 2×2 shifted for energies, which are extrapolated from a Gaussian smearing of 0.2 eV. Each energy had a search for lower electronic states. rev-vdW-DF2's also tested for a magnet, and the other methods have spin only where it found one. In a bond or a structure the slab's atoms are marked (s) and the layer's (l), and z is from the slab's highest atom under the layer alone. Atoms count as bonded within 1.22 times the sum of their covalent radii plus 0.1 Å, and hollows of different stacking aren't told apart. Wavenumbers are with the slab held still, so by the reduced mass the stretch of a bond to one of its atoms is too low, by up to about half where that atom is much the lighter. The layer is held still too, so the stretch of a heavy atom's bond to one of its light atoms can be several times too low. The layer's copies are spectators, and whatever the equation names is added to them. Every structure has that same count, which stay whole on the slab but are arranged anew, and its energy is taken against the layer alone, as its own search arranged it, which needn't be the lowest way. What is added can squeeze the spectators into the rest of a small cell, which can cost more than on a wide face at this coverage. Only a metal atom that is added, bare or in a complex, may bond to spectators, and not if one of its ligands is their like. Any other bond to one counts as another species, and so as another step. Whether such a layer would form, or last at a process's temperature, isn't tested here.", "the_layer_alone_in_rev-vdW-DF2": {"copies_by_their_bonds": {"N to 1 Co and 1 Si": 4}}, "known_errors": ["Against 9 binding energies of H, O and small molecules on Ru, Rh and Ir, derived from measurements, the mean absolute error was 0.33 eV (29% of the mean size) in rev-vdW-DF2, 0.49 (43%) in r²SCAN+rVV10, 0.33 (29%) in optB88-vdW and 0.29 (25%) in RPBE. In rev-vdW-DF2, all of them were too strong. RPBE's error is mostly that of NH₃ and two alkanes, which it binds too weakly or not at all. In rev-vdW-DF2, 7 differences between them of over 0.2 eV (0.61 on average) were 25% off, and 100% had the right sign. So rev-vdW-DF2 missed our pass mark (0.2 eV and 25%, with differences under 50% off and 85% right in sign). Trends between faces are barely tested. No measured case had a halogen, a precursor or a large ligand, or was on Mo or a compound.", "In all 26 whole reactions that were checked against tabulated enthalpies (of metal halides, carbonyls and RuO₄), all four methods put the way from the gaseous precursor to the film too far uphill, by a mean 1.6 to 1.9 eV a molecule (47% to 57% of the mean size). Their spread doesn't show this error, and how it's shared among the steps is unknown.", "That check is of clean faces. Among spectators only two values were checked, water's binding among O on Ru and CO's barrier to burning among O on Rh (with 0.44 of a layer, against the measured 0.5), and the mean absolute error was 0.18 eV (20% of the mean size) in rev-vdW-DF2, 0.33 (37%) in r²SCAN+rVV10, 0.18 (21%) in optB88-vdW and 0.27 (30%) in RPBE. These are too few for a pass.", "A lower arrangement may exist. A fragment that is no step's reactant has seldom had such a start.", "Of 161 random states and tops on covered faces, a search twice as long from another seed found one lower by over 0.1 eV for 29 (18%), by 1.12 eV at most, and only a higher one for 25. It found one for 1 of the 2 that had none.", "In 14 random cases with no spin in the narrower cells, VASP's r²SCAN+rVV10 gave the saddles' heights over their two ends within 0.008 eV of this program's on average (1.0% of their mean size), and 0.04 eV at worst."], "search": "The learned potential PET-MAD relaxed 56 starts, and then 32 changes to the lowest. The starts brought the free molecule down onto the layer or into a hole in it, or took its poses from the clean face, so a lower form may lie behind a barrier. Some were set aside, as it broke up (2 starts). Another learned potential relaxed the lowest again. DFT relaxed 5 of the proposed structures.", "reaction": "CoCp(CO)2(g) → CoCp(CO)2*", "its_energy_eV": {"covered": {"rev-vdW-DF2": -1.8, "r²SCAN+rVV10": -2.13, "optB88-vdW": -1.91, "RPBE": 0.12, "range": "2.25 eV, 151% of their mean size (0.33 eV without RPBE)", "signs": "differ, but only by RPBE's"}, "clean": {"rev-vdW-DF2": -2.22, "r²SCAN+rVV10": -2.5, "optB88-vdW": -2.27, "RPBE": -0.79}}, "rise_from_the_clean_face_eV": {"rev-vdW-DF2": 0.42, "r²SCAN+rVV10": 0.37, "optB88-vdW": 0.36, "RPBE": 0.9, "range": "0.54 eV, 105% of their mean size (0.06 eV without RPBE)", "signs": "agree"}, "entrance": "PET-MAD pressed the molecule through the layer onto the slab and lifted it off in several ways, and DFT relaxed only the highest point of the lowest one or two, with the height of its centre held and springs that keep its bonds from stretching far, which can raise it. A point whose layer then moved by over 0.8 Å is passed over, so the easiest way in may be lower. It lay 5.6 Å from the slab, and at -0.15 eV against the free molecule in rev-vdW-DF2. So no clear barrier over the gas was seen, but the potential may hide one further in. The layer moved by up to 0.3 Å in that relaxation, so a point further in may lie higher.", "in_rev-vdW-DF2": {"bonded": "Co to 1 Co and 1 Si; C to 1 Co", "bonded_on_the_clean_face": "Co to 1 Co and 1 Si; C to 1 Co", "bonds_to_the_slab_Å": {"Co1–Si(s)": [2.4], "Co1–Co(s)": [2.61], "C14–Co(s)": [1.78]}, "own_bonds_Å": {"Co1–C2": 2.13, "Co1–C4": 2.12, "C2–C4": 1.43, "Co1–C6": 2.08, "C4–C6": 1.42, "Co1–C8": 2.11, "C6–C8": 1.45, "Co1–C10": 2.16, "C2–C10": 1.43, "C8–C10": 1.41, "Co1–C12": 1.72, "C12–O13": 1.16, "Co1–C14": 2.1, "C14–O15": 1.19}, "bader_charge_e": -0.35, "bader_charges_e": {"Co1": 0.49, "C2": -0.13, "C4": -0.1, "C6": -0.11, "C8": -0.09, "C10": -0.08, "C12": 0.93, "O13": -1.14, "C14": 0.71, "O15": -1.15}, "work_function_eV": {"the_layer_alone": 3.68, "with_it": 3.55}, "moment_of_the_cell_μB": 0.16, "wavenumbers_cm-1": "48 63 75 92 95 119 135 153 157 217 304 323 363 369 457 477 517 542 565 567 581 790 814 816 821 830 889 900 984 1004 1041 1046 1114 1238 1338 1340 1398 1419 1783 1970 3001 3094 3128 3140 3153", "to_the_nearest_spectators_Å": ["O13–H(l) 2.38", "O15–H(l) 2.47", "H11–H(l) 3.56"], "structure_Å": "Co1 0.00 0.00 2.17; C2 -1.81 -1.06 2.54; H3 -2.64 -1.14 1.83; C4 -0.70 -1.96 2.60; H5 -0.55 -2.82 1.95; C6 0.18 -1.48 3.61; H7 1.13 -1.92 3.89; C8 -0.43 -0.31 4.21; H9 0.01 0.30 5.00; C10 -1.66 -0.07 3.55; H11 -2.32 0.77 3.74; C12 1.53 0.76 2.41; O13 2.48 1.33 2.73; C14 -0.59 1.96 1.71; O15 -0.77 2.76 2.57; Si(s) 0.59 -0.77 -0.03; Co(s) -0.46 1.41 0.02; H(l) 4.78 0.72 2.84; H(l) -0.69 5.18 3.07; H(l) -4.54 3.42 2.92"}, "doubts": ["Some of these results are doubtful; see the notes after them."], "notes_on_the_results": {"doubts": ["CoCp(CO)2* has a moment, but r²SCAN+rVV10 would make the whole slab a magnet. So that method ran without spin, and its energy includes rev-vdW-DF2's change with spin, of -0.00 eV.", "In rev-vdW-DF2 1 of 5 starts of CoCp(CO)2* didn't stay as they were. The lowest of those became CoCp(CO)* + CO*, 0.36 eV below the given state, which may be short-lived."]}, "run_times": ["a search for a fragment's layers with the learned potential PET-MAD (218 atoms): 4,322 s on 16 vCPUs (AMD EPYC).", "anneals by molecular dynamics, and relaxations with a learned potential, and not DFT (164 atoms): 59 s on one shared H100.", "relaxations with a learned potential, and not DFT, 2 runs (164 to 179 atoms): 1 to 3 s each on one shared H100.", "rev-vdW-DF2 relaxation of a slab in our DFT code, 9 runs (164 to 179 atoms): 173 to 4,785 s each on 16 vCPUs (Intel Xeon).", "rev-vdW-DF2 single point on a slab in our DFT code, with a search for lower electronic states, 8 runs (164 to 179 atoms): 61 to 4,455 s each on 16 vCPUs (AMD EPYC, Intel Xeon).", "a search for a fragment's poses with the learned potential PET-MAD (143 atoms): 3,022 s on 16 vCPUs (AMD EPYC).", "a search for a fragment's poses among spectators with the learned potential PET-MAD (179 atoms): 2,557 s on 16 vCPUs (AMD EPYC).", "r²SCAN+rVV10 single point on a slab in our DFT code, with a search for lower electronic states, 4 runs (164 to 179 atoms): 247 to 467 s each on 16 vCPUs (AMD EPYC, Intel Xeon).", "optB88-vdW single point on a slab in our DFT code, with a search for lower electronic states, 4 runs (164 to 179 atoms): 124 to 1,408 s each on 16 vCPUs (Intel Xeon).", "RPBE single point on a slab in our DFT code, with a search for lower electronic states, 4 runs (164 to 179 atoms): 48 to 843 s each on 16 vCPUs (AMD EPYC, Intel Xeon).", "rev-vdW-DF2 force constants of an adsorbate by finite differences in our DFT code, 3 runs (179 atoms): 2,102 to 3,999 s each on 16 vCPUs (AMD EPYC, Intel Xeon).", "rev-vdW-DF2 relaxation with a molecule's height held in our DFT code, with the learned potential PET-MAD choosing the steps, 2 runs (179 atoms): 479 to 847 s each on 16 vCPUs (AMD EPYC, Intel Xeon)."]}